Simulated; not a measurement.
{"formula": "Rh", "space_group": "Fm-3m", "property": "dilute substitutional solute", "of": {"solute": "Ru"}, "method": {"name": "r²SCAN supercell, relaxed in a fixed cell and corrected for its strain", "program": "dft", "known_error": "In pure non-magnetic metals, plain r²SCAN missed 22 measured heats of solution by 0.13 eV on average and up to 0.5, 32 changes of volume by 0.6 Å³ and up to 3.8, with transition metals' the worst, and 18 bindings with a vacancy by 0.07 eV and up to 0.2, and all three heats at saturation were 0.3 to 0.7 eV too high."}, "notes": ["One atom of Ru took the place of one of Rh in a supercell of 48 atoms that repeats every 9.3 Å, and the atoms were relaxed in the fixed cell.", "No site between the atoms was calculated. Each relaxation kept its starting symmetry, so a lower form with less would have been missed. Zero-point motion and the entropy of vibrations are left out."], "values": {"replaces": "Rh", "heat_of_solution_from_its_element_eV": 0.05, "heat_of_solution_at_saturation_eV": 0.07, "change_of_volume_Å3_per_solute_atom": -0.2, "strongest_binding_with_a_neighbouring_vacancy_eV": -0.06}, "structure": {"cell": {"a": 3.8}, "sites": [["Rh", "4a", 0, 0, 0]], "relaxed_in": "r²SCAN", "starting_structure": "a measured one from the Crystallography Open Database"}, "ground_state": {"method": "r²SCAN", "program": "dft", "energy_above_hull_meV_per_atom": 0, "magnetic_order": "none"}, "notes_on_the_results": {"notes": ["Its heat of solution is 0.05 eV, counted from hcp Ru (space group P6_3/mmc). At saturation the heat is 0.07 eV, with a chemical potential, counted from the element at 0 K, of −0.02 eV for Ru, in equilibrium with solid RuRh₈ from Alexandria. That heat depends on how stable solid RuRh₈ really is, for which only a predicted structure was used. The higher that is, the less dissolves.", "Relaxing moves the nearest atoms: 12 Rh by 0.01 Å inwards on average. By the cell's stress and the host's bulk modulus, each atom of Ru would hardly change the crystal's volume, by −0.2 Å³. The Ru has next to no moment.", "Its binding energy with a vacancy of Rh at 2.69 Å is −0.06 eV, so they repel. There the Ru hardly moves towards the empty site or away. That is counted from the solute and the vacancy in cells of their own, with every cell corrected for its strain."]}, "run_times": {"this_property": ["Choice of a supercell: 4 s on 16 vCPUs (AMD EPYC).", "r²SCAN single point, 3 runs (1 atom, 12,096 k-points): 37 to 44 s each on 4 vCPUs (AMD EPYC), summing to 2.0 min.", "r²SCAN single point, 7 runs: from 57 s (47 atoms, 3×3×3 k-mesh, spin-polarised) to 5.3 min (47 atoms, 252 k-points) on 16 vCPUs (AMD EPYC), summing to 19 min.", "r²SCAN relaxation in a fixed cell, 6 runs (3×3×3 k-mesh): from 27 s (48 atoms, 4 steps) to 71 s (47 atoms, 5 steps) on 16 vCPUs (AMD EPYC), summing to 4.3 min.", "Together these used 6.3 vCPU-hours.", "Its runs, timed or not, include those on the perfect crystal, but not any shared ones behind its elements' energies and its competing phases."]}}